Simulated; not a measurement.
{"formula": "Cu2NpCl6", "space_group": "P2_1/c", "property": "electric field gradients and quadrupole couplings", "method": {"name": "r²SCAN+U+rVV10 (U = 3 eV on Cu)", "program": "dft", "known_error": "In our tests on 74 crystals, none a known magnet or with a U, 83 quadrupole couplings lay typically 10% from the measured ones, but small ones can be far off, and in four salts with nearly degenerate d orbitals Fe's Mössbauer splittings were mostly 1.6 to 3 times too large."}, "notes": ["The gradients are for atoms at rest. Vzz is the tensor's principal value of largest size. A coupling is the size of eQVzz/h, for the isotope's tabulated quadrupole moment Q (Stone, IAEA, INDC(NDS)-0833, 2021). A site's number counts its element's sites in the structure's order.", "Spin–orbit coupling is left out, which can move the gradients at and beside Np. In our tests it moved some heavy elements' by next to nothing, and Bi's in Bi₂Se₃ by over half.", "The gradients are those of the magnetic state, whose order, uneven filling of the orbitals or slight distortion can give a site a gradient or an asymmetry that the structure's symmetry forbids. Where it makes a site's atoms differ, the largest is given. An NQR line leaves out the hyperfine field of that order, which would split it.", "The remaining notes are on the crystal's structure and ground state.", "A partly filled 5f shell has several states in r²SCAN, and a calculation can end in one that is up to 0.1 eV per atom above the lowest, with another gap and another ranking of the magnetic orders.", "The ground state's moments on neptunium are the spins alone, without the orbital moments that spin–orbit coupling brings. The real moments on neptunium, and their order, may be quite different, or they may vanish.", "r²SCAN puts the filled 5f levels of neptunium too high and the empty ones too low, so the real gap may be much wider than r²SCAN's, as it was by 1.5 to 2 eV in our tests of three dioxides.", "r²SCAN+U+rVV10 can choose the wrong magnetic order, or give one to a crystal that really has none."], "caution": "Some of these results are doubtful; see the notes after them.", "values": {"sites": {"Cu": {"Vzz_1e21_V_per_m2": -1.87, "asymmetry": 0.81, "Vzz_axis": "at 20° to its shortest bond (to Cl)", "isotope": "63Cu", "quadrupole_coupling_size_MHz": 9.97, "highest_NQR_line_MHz": 5.51}, "Np": {"Vzz_1e21_V_per_m2": null}, "Cl1": {"Vzz_1e21_V_per_m2": 7.91, "asymmetry": 0.79, "isotope": "35Cl", "quadrupole_coupling_size_MHz": 15.6, "highest_NQR_line_MHz": 8.58}, "Cl2": {"Vzz_1e21_V_per_m2": -7.38, "asymmetry": 0.62, "isotope": "35Cl", "quadrupole_coupling_size_MHz": 14.6, "highest_NQR_line_MHz": 7.74}, "Cl3": {"Vzz_1e21_V_per_m2": 7.03, "asymmetry": 0.98, "isotope": "35Cl", "quadrupole_coupling_size_MHz": 13.9, "highest_NQR_line_MHz": 7.98}}}, "structure": {"cell": {"a": 6.169, "b": 6.278, "c": 12.545, "beta": 117.01}, "sites": [["Cu", "4e", 0.4357, 0.1635, 0.8415], ["Np", "2a", 0, 0, 0], ["Cl", "4e", 0.0574, 0.1775, 0.8264], ["Cl", "4e", 0.2579, 0.6717, 0.0002], ["Cl", "4e", 0.4115, 0.1745, 0.1633]], "relaxed_in": "r²SCAN+U+rVV10 (U = 3 eV on Cu)", "starting_structure": "a calculated one from the Alexandria database"}, "ground_state": {"method": "r²SCAN+U+rVV10", "program": "dft", "energy_above_hull_meV_per_atom": 0, "magnetic_order": "ferromagnetic", "kind_of_order_is_decided_in_this_method": false}, "notes_on_the_results": {"notes": ["In 10²¹ V/m², Vzz comes out as +12.3 (asymmetry 0.51) at Np. That isn't given as a value, since the f shell may be partly filled, and this calculation can't be relied on for which of its orbitals are filled.", "By Löwdin's projections, Cu's d orbitals hold 9.86 electrons, and dxy + dx²−y² − (dxz + dyz)/2 − dz² is +0.02, with z along the axis of Vzz. These counts move charge from anions to cations, so they compare only between sites with like neighbours, and to about 0.03 electron. A positive imbalance makes Vzz more positive, but uneven p orbitals, which aren't counted, often outweigh it.", "Where the asymmetry is near 1, Vzz's sign and axis say little.", "The remaining notes are on the crystal's structure and ground state.", "The crystal's relaxation moved far from the starting structure.", "The crystal's strongest bonds, judged by their lengths, formed chains before its relaxation, and now form a three-dimensional network.", "The magnetic order is undecided, since the lowest states are too close to rank with confidence.", "The gap depends on the order: in r²SCAN+U+rVV10 and on the same k-points, another state, with opposed spins and no net moment, has a gap that is 0.15 eV wider."]}, "run_times": {"this_property": ["r²SCAN+U+rVV10 single point with electric field gradients (18 atoms, 96 k-points, spin-polarised): 2.9 min on 16 vCPUs (Intel Xeon).", "r²SCAN+U+rVV10 single point (18 atoms, 96 k-points, spin-polarised): 80 s on 16 vCPUs (AMD EPYC).", "Together these used 67 vCPU-minutes."]}}